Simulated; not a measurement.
{"formula": "Y2RhIrZn", "space_group": "Imm2", "property": "plasma frequency and Fermi velocity", "method": {"name": "r²SCAN", "program": "The DFT code and BoltzTraP2 26.3.1", "known_error": "In our tests on 28 metals, its plasma frequencies missed the measured ones by 13% in the median and were mostly too high, most of all in the magnets Fe and FeSn, at 1.7 and 2.6 times the measured."}, "notes": ["BoltzTraP2 interpolated the bands from 331 irreducible k-points. The sums over the Fermi surface are at 300 K, without spin–orbit coupling. The plasma frequency is Drude's, unscreened. All electrons are taken to have one mean free path λ, which isn't calculated. Correlations that make electrons heavier are left out."], "structure": {"cell": {"a": 4.108, "b": 8.245, "c": 5.858}, "sites": [["Y", "4d", 0, 0.2978, 0], ["Rh", "2a", 0, 0, 0.2608], ["Ir", "2a", 0, 0, 0.7306], ["Zn", "2b", 0, 0.5, 0.4961]], "relaxed_in": "r²SCAN", "starting_structure": "a calculated one from the Open Quantum Materials Database"}, "values": {"plasma_frequency_eV": 4.02, "rms_fermi_velocity_1e5_m_per_s": 5.09, "resistivity_times_mean_free_path_1e-16_ohm_m2": 16.3, "lowest_plasma_frequency_eV": 3.46, "highest_plasma_frequency_eV": 4.96, "resistivity_times_mean_free_path_along_best_axis_1e-16_ohm_m2": 11.1, "resistivity_times_mean_free_path_along_worst_axis_1e-16_ohm_m2": 21.8}, "ground_state": {"method": "r²SCAN", "program": "dft", "energy_above_hull_meV_per_atom": 0, "magnetic_order": "none"}, "notes_on_the_results": {"notes": ["The plasma frequency is 4.96 eV along a, 3.46 along c and 3.46 along b, with a root mean square of 4.02. On their own k-mesh, these sums have 0.47 states per eV and atom at the Fermi level.", "The resistivity times λ is 11.1 × 10⁻¹⁶ Ω m² along a, 20.9 along c and 21.8 along b, with a harmonic mean of 16.3."]}, "run_times": {"this_property": ["r²SCAN single point with band energies, 3 runs (5 atoms, 576 k-points): from 17 s (bands at 331 k-points) to 26 s (bands at 320 k-points) on 4 vCPUs (AMD EPYC), summing to 62 s.", "BoltzTraP2, band interpolation and Boltzmann transport, 2 runs (5 atoms, 4 bands): 6 s (136 irreducible k-points) and 7 s (331 irreducible k-points) on 4 vCPUs (Intel Xeon).", "Together these used 5.0 vCPU-minutes."]}}